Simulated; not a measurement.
{"film": "amorphous In–Ga–Zn oxide (In:Ga:Zn = 2:1:1)", "defect": "one added H", "method": "Plane-wave PAW DFT in VASP 6.6.1, with the potentials In_d, Ga_d_GW, Zn, O and H, at 450 eV, in a periodic amorphous cell of about 72 metal atoms, made self-consistent at the one k-point (¼, ¼, ¼). Each run begins with a rough one in PBEsol, which in a charged cell gives a BRMIX warning, as it starts from neutral atoms. Every run is a single point at a structure that r²SCAN relaxed in our DFT code, in a cell that a learned potential had quenched. A defect's structure is a minimum from a search about one site. It needn't be the lowest there, nor its charge the stable one. The cell has one defect for about 100 O, and a uniform background cancels any charge. Its O are matched to the perfect film's by the least movement, which also names any vacant site, and a distance from the defect is from the nearest of that site and its H. r²SCAN and LAK are meta-GGAs, and HSE06 is a screened hybrid. A shift is a core electron's binding energy, as XPS sees it, less its element's mean in the perfect cell. An initial-state shift has no hole, and is that of the depth of r²SCAN's 1s level, for the metals too. A shift with the hole comes from the cost in total energy of taking an electron from one atom's O 1s, In 3d, Ga 2p or Zn 2p shell and out of the cell, while the valence electrons relax, without spin, and the atoms and the other core electrons are held. That cost less the 1s level's depth is set against its mean over eight O, or two atoms of that metal, drawn at random from the perfect cell, and the difference is added to the initial-state shift. A defect's cell is aligned with the perfect one on the levels of the half of the atoms that lie furthest from the defect. The atoms described are any hydroxyl's O, the nearest metal to any H on metal and, where electrons are trapped, the nearby metal or pair of metals whose spheres gain most s electrons in r²SCAN. Beside an H, those must also match the metals that hold the electrons in our DFT code. If that leaves no O or no metal, the most changed one is added, which is that within 4 Å whose 1s level the defect moves most, up or down. In, Ga and Zn count as bonded to O within 2.65, 2.35 and 2.5 Å, and to H within 2.45, 2.2 and 2.25, and H to O within 1.3.", "film's_making": "The film is modelled by 8 cubic, periodic and stoichiometric cells of 171 atoms, with no surface and no hydrogen of their own. A learned potential cooled each from a melt, at 10 K/ps from 1,900 to 700 K, at no pressure. r²SCAN relaxed the cells to zero pressure, though a cube keeps a shear stress of about 1 GPa, and aged them: it put a vacancy (neutral, and +2) or a proton at each O, or a hydride beside each metal atom, relaxed, undid that and relaxed again, and kept any form that was over 0.04 eV lower with no O–O or metal–metal bond. A wider search can still find lower ones. A sputtered or ALD film isn't made so, and its structure may differ.", "known_errors": "An initial-state shift can have the wrong sign beside a defect: in our first 450 or so defects, r²SCAN's hole added 0.4 to 1.0 eV at a hydroxyl, and took 0.3 to 1.0 eV from a metal with trapped electrons, 0.2 ± 0.1 from a hydride's metal and 0.1 ± 0.2 from an O beside a vacancy. Beside a charged defect that was alone, with no free carriers, the shifts would be roughly 0.2 eV higher for each positive charge and lower for each negative one, which can be 100% of them, and that isn't added. The few drawn atoms leave the zero of the shifts with a hole unsure by about 0.04 eV, or 8% of a shift of 0.5 eV. In five defects' cells, a cutoff of 600 eV or four k-points moved r²SCAN's shifts by at most 0.01 eV, or 2% of their mean size. Between gases, such shifts were within about 5% of those of PySCF with all electrons, though each metal had only two or three gases. No larger cell was tried, and no second code has repeated a film.", "lab_check": "Against hydroxyls' measured O 1s shifts in eight crystalline hydroxides and oxyhydroxides, r²SCAN's were 14% (0.16 eV) off on average, mostly too small, which passes our bar of 25%. LAK's and HSE06's were 12% off. In amorphous InGaZnO₄, ZnGa₂O₄ and ZnAl₂O₄, seven separations of O 1s from a metal's line, less the same in that metal's own oxide, were 92% (0.23 eV) off in r²SCAN, which misses that bar, though the sources themselves scatter by 0.1 to 0.3 eV. The shifts of metal–metal bonds in GaSe and InSe had the right sign and were 33% too small, but are too few for a test. No shift at a vacancy or a hydride was checked.", "series": "XPS shifts: added H atoms in amorphous In–Ga–Zn oxide (In:Ga:Zn = 2:1:1)", "cell": {"name": "cell 6, site 131", "atoms_with_no_defect": "In36 Ga18 Zn18 O99", "side_Å": 13.0, "film's_density_g/cm³": 6.1}, "charge": "+1", "hydrogen_is": "a hydroxyl", "atoms_within_4_Å_of_the_defect_or_described_below,_by_their_numbers_in_this_cell,_xyz_in_Å": "H 171: 0.00 0.00 0.00; O 82: 0.43 -0.41 0.82; O 151: -0.83 0.93 -0.94; Ga 38: 1.78 -1.69 0.54; In 28: -2.39 0.91 0.44; In 31: 0.84 2.36 -0.72; Zn 63: -0.86 -1.66 2.04; O 77: 1.72 -1.82 -1.26; In 24: 1.10 0.67 2.60; O 152: -1.60 -2.48 0.44; O 78: 0.98 2.49 1.35; O 146: 2.70 1.17 -0.81; In 17: -0.03 -2.21 -2.35; O 157: -2.45 -0.39 2.13; O 117: 0.53 -0.44 -3.26; In 16: 2.43 -0.09 -2.40; In 25: -0.96 1.17 -3.14; O 93: 0.75 -1.42 3.13; O 107: 3.12 -0.94 1.52; O 131: 0.80 2.18 -2.86; O 114: -3.66 -0.58 -0.63; O 105: -2.12 2.88 1.21; O 130: 1.44 -3.47 0.95", "about_this_form": ["A wider search in r²SCAN has since found a lower form at this site and charge."], "atoms": [{"line": "O 1s of atom 82", "is": "a hydroxyl's O", "neighbours_(and_how_many_O_each_metal_has)": "Ga at 1.89 Å (4 O), Zn at 2.17 Å (5 O), In at 2.19 Å (5 O); H at 1.012 Å", "from_the_defect_Å": 1.01, "in_the_perfect_film": "Ga at 1.86 Å (4 O), In at 2.10 Å (5 O), Zn at 2.12 Å (4 O), In at 2.53 Å (6 O)", "moved_from_there_Å": 0.23, "initial-state_shift_in_r²SCAN_eV": 0.95, "of_which_the_change_from_the_perfect_film_eV": 1.12, "shift_with_the_hole_eV": {"r²SCAN": 1.55, "LAK": 1.67, "HSE06": 1.57}}, {"line": "In 3d of atom 31", "is": "the most changed metal within 4 Å", "neighbours": "O at 2.08, 2.15, 2.21, 2.21, 2.23 and 2.37 Å; nearest metal In at 3.04 Å", "from_the_defect_Å": 2.6, "in_the_perfect_film": "O at 2.06, 2.12, 2.12, 2.33, 2.35 and 2.53 Å; nearest metal In at 3.20 Å", "moved_from_there_Å": 0.54, "initial-state_shift_in_r²SCAN_eV": -0.14, "of_which_the_change_from_the_perfect_film_eV": -0.48, "shift_with_the_hole_eV": {"r²SCAN": -0.18, "LAK": -0.15, "HSE06": -0.2}}], "other_atoms_within_4_Å": {"columns": "the atom (and its neighbours), its distance from the defect in Å, its initial-state shift in r²SCAN, and the change in that from the perfect film, in eV", "rows": ["O 151 (In3, was In4) 1.56 0.16 -0.14", "Ga 38 (4 O) 2.51 0.34 0.28", "In 28 (5 O) 2.59 0.37 -0.07", "Zn 63 (5 O, was 4 O) 2.77 0.01 -0.18", "O 77 (In2Ga) 2.81 0.07 0.27", "In 24 (5 O) 2.90 0.09 0.21", "O 152 (In2Zn, was In3Zn) 2.98 -0.74 -0.68", "O 78 (In3Zn) 3.00 -0.13 0.04", "O 146 (In3) 3.05 -0.01 -0.09", "In 17 (5 O, was 6 O) 3.22 0.35 0.08", "O 157 (In3Zn) 3.27 0.02 -0.18", "O 117 (In3Ga) 3.33 0.20 0.51", "In 16 (5 O) 3.42 0.26 0.23", "In 25 (5 O) 3.48 0.21 0.17", "O 93 (In3Zn) 3.52 0.05 0.02", "O 107 (InGa2) 3.60 0.40 0.11", "O 131 (In3) 3.68 -0.34 -0.08", "O 114 (In3Zn) 3.76 0.19 0.00", "O 105 (In3Ga) 3.77 -0.02 -0.07", "O 130 (In3Ga) 3.88 0.67 0.15"]}, "initial-state_shifts_in_r²SCAN_of_the_cell's_98_O_other_than_a_hydroxyl's": {"mean_change_from_the_perfect_film_of_the_13_within_4_Å_eV": -0.01, "greatest_eV": {"here": 0.8, "at_the_same_sites_in_the_perfect_film": 0.85}, "number_over_+0.8_eV": {"here": 1, "at_the_same_sites_in_the_perfect_film": 1}}, "rough_addition_to_the_shifts_beside_the_defect_if_it_were_alone,_with_no_background_or_free_carriers,_as_a_point_charge_in_the_film's_calculated_static_permittivity_eV": 0.19, "mean_seconds_for_one_hole_on_16_vCPUs,_with_the_last_two_starting_from_r²SCAN's_orbitals": {"the start in PBEsol": 290, "r²SCAN": 516, "LAK": 697, "HSE06": 3302}, "run_times": ["r²SCAN ground state, with core levels and field gradients, in VASP, 2 runs (171 to 172 atoms): 655 to 719 s each on 16 vCPUs (AMD EPYC, Intel Xeon).", "single points with a core hole in r²SCAN, then LAK, then HSE06, in VASP, 2 runs (172 atoms): 4,513 to 5,101 s each on 16 vCPUs (AMD EPYC).", "LAK ground state, with core levels and field gradients, in VASP (172 atoms): 789 s on 16 vCPUs (AMD EPYC).", "HSE06 ground state, with core levels and field gradients, in VASP (172 atoms): 4,857 s on 16 vCPUs (AMD EPYC)."]}